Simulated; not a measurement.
{"film": "amorphous In–Ga–Zn oxide (In:Ga:Zn = 3:1:1)", "defect": "an added H₂ molecule", "series": "H₂ molecules in amorphous In–Ga–Zn oxide (In:Ga:Zn = 3:1:1), from site to site", "method": "Plane-wave PAW DFT in our DFT code, at the one k-point (¼, ¼, ¼) and at the film's own fixed lattice. r²SCAN found the structures, with the middle of a smooth cutoff at 330 eV in the searches and then at 540 eV. HSE06, DD-PBE0 and HISS are single points at those structures, at 510 eV. DD-PBE0 has 1/ε∞ = 0.26 of exact exchange, by the film's calculated ε∞, and HISS is a double range-separated hybrid. An even number of electrons was relaxed without spin, and then tested for a lower magnetic state in r²SCAN, but in the hybrids only at saddles with a narrow gap. \"HSE06, relaxed\" is no single point, but has each structure converged again in HSE06. At each charge DFT relaxed starting structures about the site, and for a full shell that stayed there a learned potential proposed more. The lowest form at the site was taken, which needn't be the lowest in the cell. Where hops were searched, it then settled, step by step, into any lower minimum that it reaches with its electrons kept, either over less than 0.2 eV or, if that minimum is no hop away, by a way no higher than its lowest hop. Values are for the settled form unless they say otherwise. Only intact H₂ was searched, and a split pair may lie lower. Its turning is treated as a harmonic vibration, which is crude in a wide void. A formation energy has the Fermi level at the conduction edge, counts O from ½O₂ and H from ½H₂ at rest, and has Kumagai and Oba's correction for a charge's images. A level (q/q′) is the Fermi level at which those charges tie. Levels are counted from the same method's conduction edge in the perfect cell, with its atoms at rest, so a negative one is in the gap and a positive one in the band. That edge is at Γ, from a 2×2×2 mesh. Electrons that spread over more than a quarter of the atoms are the band's, and give no value. Atoms' shares and charges, lengths and harmonic wavenumbers are r²SCAN's. A free energy adds the ideal gas and three modes for each atom that comes or goes, and no other change in the film's vibrations or edges. To see whether the glass itself had relaxed, each full shell's form was undone, with any missing O put back in the best of up to 25 holes. A form one hop away wasn't, and may include such a gain. It's the end of one of the lowest few hops, and others may end lower. In, Ga and Zn count as bonded to O within 2.65, 2.35 and 2.5 Å, and to H within 2.45, 2.2 and 2.25. A bond to O is broken or made if it passes that by 0.15 Å on both sides. Coordinates are in Å from the O, the vacant site, the H or the middle of two H.", "film's_making": "The film is modelled by 8 cubic, periodic and stoichiometric cells of 168 atoms, with no surface and no hydrogen of their own. A learned potential cooled each from a melt, at 10 K/ps from 1,900 to 700 K, at no pressure. r²SCAN relaxed the cells to zero pressure, though a cube keeps a shear stress of about 1 GPa, and aged them: it put a vacancy (neutral, and +2) or a proton at each O, or a hydride beside each metal atom, relaxed, undid that and relaxed again, and kept any form that was over 0.04 eV lower with no O–O or metal–metal bond. A wider search can still find lower ones. A sputtered or ALD film isn't made so, and its structure may differ.", "known_errors": "At 34 sites r²SCAN's search was repeated with twice the effort and another seed. Of their 60 forms, 49 kept their energy within 0.05 eV. Seven came out lower, by up to 0.4 eV (about 30% of r²SCAN's gap), and four higher, by up to 0.75. Forms in five compositions were relaxed again in cells eight times as large, in r²SCAN at the lower cutoff and with no new search. Some bare vacancies then gave their electrons to the band, and fell by 0.4 to 1.5 eV (30% of r²SCAN's gap or more), so the small cell can hold forms that a film wouldn't. They were all three neutral ones whose filled level lay within 0.3 eV of the conduction edge, three of 13 from there to 0.7, and seven of nine at +1 within 0.6, but none of 13 deeper forms. With electrons kept at the defect, 39 levels moved by 0.05 eV (root mean square; 4% of that gap), and 81 formation energies by 0.06, but 20 others, in which more than five atoms move over 0.5 Å, by 0.18 (15%). At the same structures, 16 r²SCAN levels differed in VASP by 0.04 eV, and 40 formation energies by 0.07 (root mean squares; 3 and 5% of the gap). From each method's conduction edge, 29 levels lay on average 0.57 eV higher in r²SCAN than in the RPA with G₀W₀'s edge, and 0.40 higher in HSE06 (19 and 14% of G₀W₀'s gap). DD-PBE0's and HISS's differed from the RPA's by 2 and 5% of it (root mean squares), though their gaps are 17% wider.", "lab_check": "We found no measured energy of H₂ in such a film, so that is unchecked. In crystalline ZnO, r²SCAN's harmonic H–H stretch was 1.4% under the one that measured lines imply.", "cell": {"atoms": "In42 Ga14 Zn14 O98", "side_Å": 12.91, "film's_density_g/cm³": 6.27}, "site": "cell 7, site 97, an O that was chosen beside its cell's widest void", "cell's_gap_eV": {"r²SCAN": 1.14, "HSE06": 2.19, "DD-PBE0": 2.97, "HISS": 3.07, "HSE06, relaxed": 2.24}, "charges": [{"charge": "0", "starting_structures": "33, of which 2 went to another place or bonding", "hydrogen_is": "H₂", "hydrogen": [{"nearest_O_Å": 2.361, "other_H_Å": 0.751, "Bader_charge_e": -0.01}, {"nearest_O_Å": 2.078, "other_H_Å": 0.751, "Bader_charge_e": -0.02}], "from_the_chosen_site_Å": 2.34, "film's_change": {"furthest_move": "O by 0.08 Å"}, "atoms_within_3.5_Å_xyz": "H 0.37 -0.03 -0.05; H -0.37 0.03 0.05; O -2.11 -0.20 1.16; O 2.03 -1.42 -1.00; O 1.64 1.95 -0.90; In -0.31 2.07 -1.74; Zn -1.58 1.55 1.77; O -0.12 -2.84 -0.26; In 0.40 -1.89 -2.11; O 0.50 0.20 -2.90; O -0.79 2.82 0.43; O 1.96 -1.30 1.90; In -1.85 -2.38 0.83; In 2.86 0.32 -1.53; O -2.13 1.28 -2.26; O 1.85 2.01 2.12; In 0.56 -0.86 3.33", "H's_wavenumbers_cm⁻¹": [4243, 610, 588, 559, 377, 184], "formation_energy_eV": {"r²SCAN": 0.15, "HSE06": 0.26, "DD-PBE0": 0.25, "HISS": 0.2, "HSE06, relaxed": 0.26}, "to_add_for_a_free_energy_eV": {"for its H, against 0.05 bar of H₂": {"100 °C": 0.6, "250 °C": 0.81, "400 °C": 1.02}}}], "note_on_the_runs": "A run of rough relaxations has up to four, with the time of all and the steps of the longest.", "run_times": ["rough r²SCAN relaxations of a search, in our DFT code, 11 runs (168 to 170 atoms): 50 to 456 s each on 8 vCPUs (AMD EPYC).", "relaxations with a learned potential, and not DFT (170 atoms): 8 s on one shared H100.", "r²SCAN relaxation and single point, in our DFT code (170 atoms): 246 s on 8 vCPUs (AMD EPYC).", "single points in HSE06, DD-PBE0, HISS, with the search for lower states, in our DFT code, 2 runs (168 to 170 atoms): 40 to 54 s each on one H200.", "HSE06 relaxation and single point, in our DFT code, 2 runs (168 to 170 atoms): 30 to 31 s each on one H200.", "r²SCAN force constants by finite differences, in our DFT code (170 atoms): 420 s on 8 vCPUs (AMD EPYC).", "the molecule H₂ in each method, in our DFT code (2 atoms): 46 s on one H200.", "r²SCAN relaxation and single point, in our DFT code (168 atoms): 13 s on one H200.", "single points in r²SCAN, HSE06, DD-PBE0, HISS, with the search for lower states, in our DFT code (168 atoms): 127 s on one H200.", "single points in HSE06, with the search for lower states, in our DFT code (168 atoms): 43 s on one H200."]}